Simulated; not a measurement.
{"formula": "InAlSe2", "space_group": "C2/c", "property": "Seebeck coefficient against doping and temperature", "of": {"carriers": "electrons"}, "method": {"name": "Boltzmann equation at a constant relaxation time, on HSE06's bands with spin–orbit coupling, as our own script fitted them to its levels and r²SCAN's", "program": "The DFT code and BoltzTraP2 26.3.1", "known_error": "In our tests on 16 doped crystals with gaps under 1 eV in r²SCAN, it missed 66 measured coefficients by 20 μV/K in the median, and nine in ten by under 70."}, "notes": ["BoltzTraP2 interpolated the bands from 422 k-points that symmetry leaves distinct, and misses further points near the edges by about 1 meV.", "The undoped values hang on the gap, and the coefficient above all on the assumption that electrons and holes have the same relaxation time. At 300 and 600 K they hold only for a perfect crystal, since a real one's defects can outnumber so few carriers. At 300 K the coefficient can be tens of μV/K off, since the sums count no state over 18 kT from the Fermi level.", "Each mass is that of one parabolic band with as many electrons and the same conductivity or Seebeck coefficient. Those are of the electrons alone, and count the undoped crystal's own among them.", "The values without an axis are for grains of all orientations side by side. In so low a symmetry the axes are the conductivity's principal ones, which are found anew at each doping and temperature.", "While one sign of carrier conducts, the coefficient depends on how the relaxation time changes with energy, and not on its length. The second set of values has scattering in proportion to the density of states, which in doped crystals missed measurements by more, nearly always falling short, and sometimes had the wrong sign.", "Doping only moves the Fermi level in the static crystal's bands, which is crude at 10²¹ per cm³. Phonon drag and polarons are left out, and whether the crystal can be so doped or so heated isn't calculated."], "caution": "Some of these results are doubtful; see the notes after them.", "values": {"net_doping_per_cm3": [1e+18, 1e+19, 1e+20, 1e+21], "seebeck_coefficient_microvolt_per_K": {"300 K": [-332, -152, -46, null], "600 K": [-419, -236, -91, null], "900 K": [-235, -286, -131, null]}, "seebeck_coefficient_with_scattering_by_density_of_states_microvolt_per_K": {"300 K": [-282, -110, -21, null], "600 K": [-368, -182, -46, null], "900 K": [-319, -228, -72, null]}, "seebeck_coefficient_by_axis_microvolt_per_K": {"best conducting": {"300 K": [-334, -153, -48, null], "600 K": [-427, -239, -94, null], "900 K": [-367, -295, -135, null]}, "second": {"300 K": [-329, -148, -41, null], "600 K": [-403, -228, -82, null], "900 K": [-56, -266, -120, null]}, "third": {"300 K": [-331, -150, -43, null], "600 K": [-406, -231, -85, null], "900 K": [-61, -271, -124, null]}}, "conductivity_over_relaxation_time_1e18_per_ohm_m_s": {"300 K": [0.12, 1.1, 10, null], "600 K": [0.11, 1.1, 10, null], "900 K": [0.23, 1.1, 10, null]}, "conductivity_over_relaxation_time_by_axis_1e18_per_ohm_m_s": {"best conducting": {"300 K": [0.22, 2.2, 21, null], "600 K": [0.22, 2.1, 21, null], "900 K": [0.4, 2.1, 20, null]}, "second": {"300 K": [0.067, 0.65, 5.2, null], "600 K": [0.063, 0.6, 5.1, null], "900 K": [0.15, 0.57, 4.9, null]}, "third": {"300 K": [0.061, 0.59, 5.0, null], "600 K": [0.058, 0.56, 4.9, null], "900 K": [0.14, 0.54, 4.7, null]}}, "undoped_seebeck_coefficient_microvolt_per_K": {"300 K": -239, "600 K": -126, "900 K": -96}, "undoped_seebeck_coefficient_with_scattering_by_density_of_states_microvolt_per_K": {"300 K": -720, "600 K": -400, "900 K": -290}, "undoped_seebeck_coefficient_by_axis_microvolt_per_K": {"best conducting": {"300 K": -698, "600 K": -406, "900 K": -315}, "second": {"300 K": 165, "600 K": 135, "900 K": 125}, "third": {"300 K": 202, "600 K": 146, "900 K": 121}}, "undoped_conductivity_over_relaxation_time_1e18_per_ohm_m_s": {"300 K": 2.7e-05, "600 K": 0.017, "900 K": 0.19}, "undoped_conductivity_over_relaxation_time_by_axis_1e18_per_ohm_m_s": {"best conducting": {"300 K": 3.9e-05, "600 K": 0.025, "900 K": 0.29}, "second": {"300 K": 2.2e-05, "600 K": 0.013, "900 K": 0.15}, "third": {"300 K": 2e-05, "600 K": 0.013, "900 K": 0.14}}, "undoped_carriers_of_each_sign_per_cm3": {"300 K": 140000000000000.0, "600 K": 9.6e+16, "900 K": 1.1e+18}, "fermi_level_above_the_conduction_band_bottom_eV": {"300 K": [-0.03, 0.05, 0.25, null], "600 K": [-0.12, 0.01, 0.24, null], "900 K": [-0.19, -0.05, 0.21, null]}, "conductivity_mass_in_electron_masses": {"300 K": [0.24, 0.25, 0.27, null], "600 K": [0.25, 0.26, 0.28, null], "900 K": [0.26, 0.27, 0.28, null]}, "seebeck_mass_in_electron_masses": {"300 K": [0.28, 0.29, 0.33, null], "600 K": [0.3, 0.3, 0.35, null], "900 K": [0.32, 0.32, 0.36, null]}, "highest_power_factor_over_relaxation_time_1e10_W_per_m_K2_s": {"300 K": 2.7, "600 K": 9.4, "900 K": 19}, "doping_at_that_power_factor_per_cm3": {"300 K": 1e+19, "600 K": 4e+20, "900 K": 3e+20}, "seebeck_coefficient_at_that_power_factor_microvolt_per_K": {"300 K": -129, "600 K": -53, "900 K": -81}, "with_a_coefficient_of_at_least_100_microvolt_per_K": {"highest_power_factor_over_relaxation_time_1e10_W_per_m_K2_s": {"600 K": 8.3, "900 K": 18}, "doping_at_that_power_factor_per_cm3": {"600 K": 8e+19, "900 K": 2e+20}, "seebeck_coefficient_at_that_power_factor_microvolt_per_K": {"600 K": -101, "900 K": -100}}, "gap_of_these_bands_eV": 0.56}, "structure": {"cell": {"a": 10.271, "b": 8.304, "c": 6.141, "beta": 126.98}, "sites": [["In", "4e", 0, 0.0572, 0.25], ["Al", "4e", 0, 0.5076, 0.25], ["Se", "8f", 0.1588, 0.3426, 0.6525]], "relaxed_in": "r²SCAN+rVV10", "starting_structure": "a calculated one from the Alexandria database"}, "ground_state": {"method": "r²SCAN+rVV10", "program": "dft", "energy_above_hull_meV_per_atom": 43, "magnetic_order": "none"}, "notes_on_the_results": {"notes": ["The bands are r²SCAN's, corrected by a fit to HSE06's own levels at 49 k-points. Near the edges the fit misses a point that is left out of it by about 1 meV, on average.", "The bands have a gap of 0.56 eV, against a gap of 0.37 eV in r²SCAN with spin–orbit coupling. HSE06 was made self-consistent on a thin k-mesh, which can widen a narrow gap by about 0.05 eV.", "Within 0.3 eV of their bottom, the conduction bands have minima at the zone-boundary point k = (0, 1, 0) (one valley). Here k is in the reciprocal axes of the conventional cell. Valleys with a barrier of under 15 meV between them count as one.", "The undoped crystal's own electrons and holes change the coefficient by 10 μV/K or more up to 10¹⁸ per cm³ at 900 K, and the second set's often at heavier doping and lower temperature too. Those values hang on the gap, and on giving electrons and holes the same relaxation time.", "A null Seebeck coefficient at one doping is where the Fermi level would lie over 0.5 eV beyond the gap, which wasn't calculated.", "The highest power factor is sought among the dopings of 10¹⁷ to 10²¹ per cm³ that give the coefficient the carriers' own sign, and leave the Fermi level within 0.5 eV of the gap. At 600 K it is still rising at one of those limits. At 600 and 900 K its coefficient is under 100 μV/K in size, so the carriers' own conduction of heat would leave a poor thermoelectric.", "The remaining notes are on the crystal's structure and ground state.", "The crystal lies 43 meV per atom above another structure of this formula, one from OQMD in space group I4/mcm.", "In r²SCAN+rVV10, a gap as narrow as this crystal's is often half the real one, or less."]}, "run_times": {"this_property": ["r²SCAN single point, 2 runs (8 atoms): 7 s (45 k-points) and 14 s (192 k-points) on 4 vCPUs (AMD EPYC).", "r²SCAN single point with band energies (8 atoms, 108 k-points, bands at 186 k-points): 8 s on 16 vCPUs (AMD EPYC).", "r²SCAN single point with band energies (8 atoms, 108 k-points, bands at 15 k-points): 9 s on 4 vCPUs (AMD EPYC).", "r²SCAN+SOC single point with band energies, 8 runs (8 atoms, 100 k-points): from 6 s (bands at 21 k-points) to 74 s (bands at 104 k-points) on 16 vCPUs, summing to 3.5 min.", "Gaussian-process model of a hybrid's correction to the bands, 3 runs: 1 s each on 4 vCPUs (AMD EPYC), summing to 3 s.", "HSE06+SOC single point with band energies, 2 runs (8 atoms, 18 k-points, light settings): 44 s (bands at 23 k-points) and 1.9 min (bands at 18 k-points) on 16 vCPUs.", "BoltzTraP2, band interpolation and Boltzmann transport (8 atoms, 3 bands, 422 irreducible k-points): 12 s on 4 vCPUs (AMD EPYC).", "BoltzTraP2, band interpolation and search for valleys (8 atoms, 3 bands, 422 irreducible k-points): 10 s on 4 vCPUs (AMD EPYC).", "Together these used 1.8 vCPU-hours."]}}